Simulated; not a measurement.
{"formula": "Nd2Zn3Ge6", "space_group": "Cmcm", "property": "electric field gradients and quadrupole couplings", "method": {"name": "r²SCAN", "program": "our DFT code", "known_error": "In our tests on 74 crystals, 83 quadrupole couplings of various elements lay typically 10% from the measured ones, and within 25% four times in five, though small ones can be far off."}, "notes": ["The gradients are for atoms at rest. Vzz is the tensor's principal value of largest size. A coupling is the size of eQVzz/h, for the isotope's tabulated quadrupole moment Q (Stone, IAEA, INDC(NDS)-0833, 2021). A site's number counts its element's sites in the structure's order.", "In our tests on five metals of lanthanides with 4f in the core, each relaxed in both codes, our DFT code's and VASP's gradients at atoms other than the lanthanide and Pt differed by up to a quarter, and small ones and their asymmetries by more.", "Any hyperfine field from the 4f moments of Nd is left out.", "The remaining notes are on the crystal's structure and ground state.", "Nd is calculated as trivalent, with its 4f electrons held in the core, so their moment and levels are left out. Its PAW file is pslibrary's, regenerated with an added f projector that was set by agreement with VASP."], "caution": "Some of these results are doubtful; see the notes after them.", "structure": {"cell": {"a": 5.922, "b": 24.724, "c": 5.914}, "sites": [["Nd", "4c", 0, 0.1067, 0.25], ["Nd", "4c", 0, 0.3936, 0.25], ["Zn", "4c", 0, 0.6601, 0.25], ["Zn", "8e", 0.237, 0, 0], ["Ge", "4c", 0, 0.5585, 0.25], ["Ge", "4c", 0, 0.9327, 0.25], ["Ge", "16h", 0.2148, 0.2014, 0.5349]], "relaxed_in": "r²SCAN", "starting_structure": "a measured one from the Crystallography Open Database"}, "values": {"sites": {"Nd1": {"Vzz_1e21_V_per_m2": null}, "Nd2": {"Vzz_1e21_V_per_m2": null}, "Zn1": {"Vzz_1e21_V_per_m2": 1.34, "asymmetry": 0.04, "Vzz_axis": "along b (towards a neighbouring Ge)", "isotope": "67Zn", "quadrupole_coupling_size_MHz": 3.96, "highest_NQR_line_MHz": 1.19}, "Zn2": {"Vzz_1e21_V_per_m2": -2.2, "asymmetry": 0.16, "Vzz_axis": "at 59° to its shortest bond (to Ge)", "isotope": "67Zn", "quadrupole_coupling_size_MHz": 6.5, "highest_NQR_line_MHz": 1.94}, "Ge1": {"Vzz_1e21_V_per_m2": 3.11, "asymmetry": 0.57, "isotope": "73Ge", "quadrupole_coupling_size_MHz": 14.7, "highest_NQR_line_MHz": 2.39}, "Ge2": {"Vzz_1e21_V_per_m2": 5.75, "asymmetry": 0.3, "isotope": "73Ge", "quadrupole_coupling_size_MHz": 27.3, "highest_NQR_line_MHz": 4.51}, "Ge3": {"Vzz_1e21_V_per_m2": -5.74, "asymmetry": 0.09, "isotope": "73Ge", "quadrupole_coupling_size_MHz": 27.2, "highest_NQR_line_MHz": 4.53}}}, "ground_state": {"method": "r²SCAN", "program": "our DFT code", "energy_above_hull_meV_per_atom": 6, "magnetic_order_without_4f_moments": "none"}, "notes_on_the_results": {"notes": ["In 10²¹ V/m², Vzz comes out as −3.34 (asymmetry 0.90) at Nd1 and +3.92 (asymmetry 0.83) at Nd2. That isn't given as a value, since the 4f electrons are frozen as a round shell, which leaves out their own gradient.", "At Ge1, Ge2 and Ge3, a coarser mesh of k-points may change the gradient by up to a quarter, or by 0.04 × 10²¹ V/m² where it is small.", "Where the asymmetry is near 1, Vzz's sign and axis say little."]}, "run_times": {"this_property": ["Our DFT code, r²SCAN single point with electric field gradients, 2 runs (22 atoms): 33 s (196 k-points) and 49 s (448 k-points) on 16 vCPUs (AMD EPYC)."]}}